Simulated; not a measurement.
{"formula": "Ba2CuO3", "space_group": "Immm", "property": "vacancy", "of": {"defect": "Cu vacancy", "charge": 0}, "method": {"name": "r²SCAN supercell, relaxed in a fixed cell", "program": "our DFT code", "known_error": "In 25 pure metals the vacancy's energy was 0.3 eV from the measured one on average and up to 1.1 eV off, and five vacancies other than O's in compounds with a gap were 0.2 to 1.1 eV too low; no alloy or metallic compound was checked, and of magnetic compounds only two oxides, whose O vacancies were 0.3 and 0.9 eV too high."}, "notes": ["It is in an antiferromagnetic supercell of 72 atoms that repeats every 11.2 Å.", "In the compound the chemical potential of Cu is at most its element's, and wherever it is lower, the vacancy costs less by as much.", "Only the neutral defect was calculated, though in a crystal with a gap a charged one may cost less.", "The remaining notes are on the crystal's structure and ground state.", "r²SCAN can choose the wrong magnetic order, or give one to a crystal that really has none."], "caution": "Some of these results are doubtful; see the notes after them.", "structure": {"cell": {"a": 3.802, "b": 4.105, "c": 13.091}, "sites": [["Ba", "4i", 0, 0, 0.3544], ["Cu", "2a", 0, 0, 0], ["O", "2d", 0.5, 0, 0.5], ["O", "4i", 0, 0, 0.1469]], "relaxed_in": "r²SCAN", "starting_structure": "a calculated one from the Materials Project"}, "values": {"formation_energy_with_its_atom_put_in_its_element_eV": 1.3, "the_same_with_no_atom_moved_eV": 3.59, "element_as": "fcc Cu (space group Fm-3m)", "change_of_net_moment_muB": 1.0}, "ground_state": {"method": "r²SCAN", "program": "our DFT code", "energy_above_hull_meV_per_atom": 0, "magnetic_order": "antiferromagnetic"}, "notes_on_the_results": {"notes": ["Relaxing moves the nearest atoms: 4 O by 0.36 Å outwards on average.", "The crystal's gap in r²SCAN is 0.94 eV, and the vacancy leaves 2.0 empty states in it, about 0.4 eV above the valence band. Further empty levels lie down to about 0.2 eV under the conduction band.", "Many real oxides, nitrides and halides trap a hole on one or two anions beside a cation's vacancy, and a functional without exact exchange tends to spread it. So such a vacancy's empty levels may lie much deeper in the gap, and nothing here shows that it is a shallow acceptor.", "One Cu lies 7.1 Å away, about as far as the supercell reaches, yet its bond to one O, which is 6.2 Å from the defect, goes from 2.05 to 2.18 Å. So the distortion may be that of the defect and its copies together, and a lone one's may differ. A learned potential (PET-OMat) gave DFT its first guess, and found no other low minimum by pushing the atoms around this vacancy. From the undistorted crystal, DFT reached the same energy. Two further starting structures for DFT had a new bond between two of the vacancy's anions. Those gave no clearly lower form. Also relaxed: the same site from a starting structure with bonded anions, 1.44 eV higher (its largest move is O's 1.75 Å and its shortest new contact is O–O at 1.47 Å); the same site from a starting structure with bonded anions, 4.19 eV higher (its largest move is O's 1.15 Å, its shortest new contact is O–O at 1.54 Å and its highest filled level lies about 0.4 eV above the valence band).", "The remaining notes are on the crystal's structure and ground state.", "An estimate puts this formula's other structure higher. It rests on a stored DFT result in VASP's r²SCAN, shifted by a fit to the scale of our DFT code's r²SCAN. Only the shift depends on a structure that a learned potential relaxed.", "Without a U, the gap in r²SCAN of a compound with moments on an open d shell can be several times too narrow."]}, "run_times": {"this_property": ["The learned potential PET-OMat, relaxations of a supercell with a vacancy (71 atoms, 1 defect position): 40 s on 16 vCPUs (Intel Xeon).", "Our DFT code, r²SCAN relaxation in a fixed cell, 5 runs (6 k-points, spin-polarised): from 47 s (71 atoms, 6 steps) to 3.2 min (71 atoms, 15 steps) on 16 vCPUs (AMD EPYC), summing to 7.6 min.", "Our DFT code, r²SCAN single point, 2 runs (12 atoms, spin-polarised): 10 s (36 k-points) and 17 s (96 k-points) on 4 vCPUs (AMD EPYC).", "Our DFT code, r²SCAN single point, 2 runs (71 atoms, spin-polarised): 36 s (6 k-points) and 48 s (16 k-points) on 16 vCPUs (AMD EPYC).", "Together these used 2.6 vCPU-hours.", "Its runs, timed or not, include those on the perfect crystal, but not any shared ones behind its element's energy."]}}